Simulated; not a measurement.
{"formula": "HfZr2P2", "space_group": "P4/mbm", "property": "electric field gradients and quadrupole couplings", "method": {"name": "r²SCAN", "program": "dft", "known_error": "In our tests on 74 crystals, 83 quadrupole couplings of various elements lay typically 10% from the measured ones, and within 25% four times in five, though small ones can be far off."}, "notes": ["The gradients are for atoms at rest. Vzz is the tensor's principal value of largest size. A coupling is the size of eQVzz/h, for the isotope's tabulated quadrupole moment Q (Stone, IAEA, INDC(NDS)-0833, 2021).", "Spin–orbit coupling is left out, which can move the gradients at and beside Hf. In our tests it moved some heavy elements' by next to nothing, and Bi's in Bi₂Se₃ by over half."], "caution": "Some of these results are doubtful; see the notes after them.", "values": {"sites": {"Hf": {"Vzz_1e21_V_per_m2": -16.6, "asymmetry": 0.0, "Vzz_axis": "along c", "isotope": "177Hf", "quadrupole_coupling_size_MHz": 1350, "highest_NQR_line_MHz": 289}, "Zr": {"Vzz_1e21_V_per_m2": 3.93, "asymmetry": 0.19, "isotope": "91Zr", "quadrupole_coupling_size_MHz": 16.7, "highest_NQR_line_MHz": 4.97}, "P": {"Vzz_1e21_V_per_m2": 2.26, "asymmetry": 0.14}}}, "structure": {"cell": {"a": 6.977, "c": 3.628}, "sites": [["Hf", "2a", 0, 0, 0], ["Zr", "4h", 0.1605, 0.6605, 0.5], ["P", "4g", 0.3583, 0.8583, 0]], "relaxed_in": "r²SCAN", "starting_structure": "a calculated one from the Alexandria database"}, "ground_state": {"method": "r²SCAN", "program": "dft", "energy_above_hull_meV_per_atom": 52, "magnetic_order": "none"}, "notes_on_the_results": {"notes": ["At Zr and P, a coarser mesh of k-points may change the gradient by up to a quarter, or by 0.04 × 10²¹ V/m² where it is small.", "The remaining notes are on the crystal's structure and ground state.", "The crystal lies 52 meV per atom above another structure of this formula, one from our own calculations in space group Pnma."]}, "run_times": {"this_property": ["r²SCAN single point with electric field gradients (10 atoms, 2,160 k-points): 13 s on 16 vCPUs (AMD EPYC).", "r²SCAN single point with electric field gradients (10 atoms, 1,078 k-points): 27 s on 4 vCPUs (AMD EPYC).", "Together these used 5.3 vCPU-minutes."]}}